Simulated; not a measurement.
{"formula": "Fe2RhAu", "space_group": "P4/mmm", "property": "orbital make-up of the electronic states", "method": {"name": "r²SCAN, with Löwdin's projections of the states", "program": "our DFT code", "known_error": "In our tests on 61 crystals, our DFT code and VASP agreed within 0.05 eV on a centre and 1 point on a share nine times in ten, but another choice of orbitals often changes a share by 10 to 60% of itself, and typically moves a centre by 0.1 eV, or by 0.3 for an early metal's d and 0.7 for a metal's p."}, "notes": ["Our DFT code projects the states on free atoms' orbitals, made orthogonal by Löwdin's method, and our own script averages over energy, so counts and shares are approximate.", "A shell's centre is the mean energy of the middle 80% of its filled states, over all its element's atoms, and its marks are the means around their 10% and 90% points. Its count includes its share of the bonds, so a formally empty shell has one too.", "Energies are from the Fermi level, and states are counted down to −12 eV. A shell may have gaps between its marks, so its centre is a mean and needn't be a level. Weight in a distant band can pull a mark far out, and the centre too.", "Densities of states are of both spins, and are converged to about 5%, except beside narrow peaks and in dips. Those at the Fermi level are averaged over about 0.1 eV, so beside a steep edge they take in its tail.", "The rest of the states lies in shells that aren't named, such as most elements' outer s, or in no orbital, as between the atoms. Most metals' empty p shells aren't projected on, so their neighbours' counts and shares take in part of that weight.", "These states are calculated without spin–orbit coupling, which would split Au 5d.", "The remaining notes are on the crystal's structure and ground state.", "r²SCAN puts the magnetic metals Cr, Fe and Co too low in energy beside many of their compounds, so one that has been made can seem unstable, most of all where that element is among its competing phases.", "The magnetic orders were compared without spin–orbit coupling, which is strong on Rh, and can change which is lowest.", "r²SCAN can give a metal moments that are too large, or that the real one lacks, and can choose the wrong order."], "structure": {"cell": {"a": 3.881, "c": 3.727}, "sites": [["Fe", "2e", 0, 0.5, 0.5], ["Rh", "1a", 0, 0, 0], ["Au", "1c", 0.5, 0.5, 0]], "relaxed_in": "r²SCAN", "starting_structure": "a calculated one from the Alexandria database"}, "values": {"filled_shells": {"Fe 3d": {"electrons_per_atom": 6.5, "centre_eV": -3.15, "lower_mark_eV": -5.4, "upper_mark_eV": -0.7}, "Rh 4d": {"electrons_per_atom": 8.5, "centre_eV": -2.53, "lower_mark_eV": -5.4, "upper_mark_eV": -1.1}, "Au 5d": {"electrons_per_atom": 9.6, "centre_eV": -5.43, "lower_mark_eV": -6.5, "upper_mark_eV": -2.7}}, "states_at_the_fermi_level_per_eV_per_atom": 0.62, "mean_states_per_eV_per_atom_in_ranges_from_the_fermi_level": {"−1.5 to 0 eV": 0.95, "−0.3 to 0 eV": 0.73, "0 to 0.3 eV": 0.55, "0 to 1.5 eV": 0.82}, "shares_at_the_fermi_level_percent": {"Fe 3d": 62, "Rh 4d": 14, "Au 5d": 4, "the rest": 20}, "states_at_the_fermi_level_per_eV_per_atom_of_its_element": {"Fe 3d": 0.77, "Rh 4d": 0.34, "Au 5d": 0.098}}, "ground_state": {"method": "r²SCAN", "program": "our DFT code", "energy_above_hull_meV_per_atom": 97, "magnetic_order": "ferromagnetic"}, "notes_on_the_results": {"notes": ["Within 1.5 eV of the Fermi level the density of states, per eV and atom and averaged over about 0.1 eV, is highest (1.54) at −1.45 eV. Within 1.5 eV of the Fermi level it is lowest (0.50) at +0.25 eV."]}, "run_times": {"this_property": ["Our DFT code, r²SCAN single point with density of states (4 atoms, 810 k-points, 5,202-point k-mesh for the density of states, spin-polarised): 74 s on 4 vCPUs (Intel Xeon)."]}}